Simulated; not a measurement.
{"formula": "CuTi16S32", "space_group": "R3m", "property": "electric field gradients and quadrupole couplings", "method": {"name": "r²SCAN", "program": "dft", "known_error": "In our tests on 74 crystals, 83 quadrupole couplings of various elements lay typically 10% from the measured ones, and within 25% four times in five, though small ones can be far off."}, "notes": ["The gradients are for atoms at rest. Vzz is the tensor's principal value of largest size. A coupling is the size of eQVzz/h, for the isotope's tabulated quadrupole moment Q (Stone, IAEA, INDC(NDS)-0833, 2021). A site's number counts its element's sites in the structure's order."], "caution": "Some of these results are doubtful; see the notes after them.", "values": {"sites": {"Cu": {"Vzz_1e21_V_per_m2": 0.42, "asymmetry": 0.0, "Vzz_axis": "along c (towards a neighbouring S)", "isotope": "63Cu", "quadrupole_coupling_size_MHz": 2.24, "highest_NQR_line_MHz": 1.12}, "Ti1": {"Vzz_1e21_V_per_m2": 1.24, "asymmetry": 0.0, "isotope": "49Ti", "quadrupole_coupling_size_MHz": 7.42, "highest_NQR_line_MHz": 1.59}, "Ti2": {"Vzz_1e21_V_per_m2": 0.98, "asymmetry": 0.0, "isotope": "49Ti", "quadrupole_coupling_size_MHz": 5.87, "highest_NQR_line_MHz": 1.26}, "Ti3": {"Vzz_1e21_V_per_m2": 1.24, "asymmetry": 0.0, "isotope": "49Ti", "quadrupole_coupling_size_MHz": 7.39, "highest_NQR_line_MHz": 1.58}, "Ti4": {"Vzz_1e21_V_per_m2": 1.2, "asymmetry": 0.0, "isotope": "49Ti", "quadrupole_coupling_size_MHz": 7.16, "highest_NQR_line_MHz": 1.53}, "Ti5": {"Vzz_1e21_V_per_m2": 1.09, "asymmetry": 0.02, "isotope": "49Ti", "quadrupole_coupling_size_MHz": 6.52, "highest_NQR_line_MHz": 1.4}, "Ti6": {"Vzz_1e21_V_per_m2": 1.09, "asymmetry": 0.02, "isotope": "49Ti", "quadrupole_coupling_size_MHz": 6.49, "highest_NQR_line_MHz": 1.39}, "Ti7": {"Vzz_1e21_V_per_m2": 1.3, "asymmetry": 0.44, "isotope": "49Ti", "quadrupole_coupling_size_MHz": 7.74, "highest_NQR_line_MHz": 1.62}, "Ti8": {"Vzz_1e21_V_per_m2": 1.04, "asymmetry": 0.59, "isotope": "49Ti", "quadrupole_coupling_size_MHz": 6.21, "highest_NQR_line_MHz": 1.28}, "S1": {"Vzz_1e21_V_per_m2": 0.98, "asymmetry": 0.0, "isotope": "33S", "quadrupole_coupling_size_MHz": 1.65, "highest_NQR_line_MHz": 0.825}, "S2": {"Vzz_1e21_V_per_m2": -1.25, "asymmetry": 0.0, "isotope": "33S", "quadrupole_coupling_size_MHz": 2.1, "highest_NQR_line_MHz": 1.05}, "S3": {"Vzz_1e21_V_per_m2": -0.93, "asymmetry": 0.0, "isotope": "33S", "quadrupole_coupling_size_MHz": 1.56, "highest_NQR_line_MHz": 0.78}, "S4": {"Vzz_1e21_V_per_m2": -0.64, "asymmetry": 0.0, "isotope": "33S", "quadrupole_coupling_size_MHz": 1.08, "highest_NQR_line_MHz": 0.538}, "S5": {"Vzz_1e21_V_per_m2": -1.27, "asymmetry": 0.0, "isotope": "33S", "quadrupole_coupling_size_MHz": 2.13, "highest_NQR_line_MHz": 1.06}, "S6": {"Vzz_1e21_V_per_m2": -1.8, "asymmetry": 0.0, "isotope": "33S", "quadrupole_coupling_size_MHz": 3.01, "highest_NQR_line_MHz": 1.51}, "S7": {"Vzz_1e21_V_per_m2": -1.3, "asymmetry": 0.0, "isotope": "33S", "quadrupole_coupling_size_MHz": 2.18, "highest_NQR_line_MHz": 1.09}, "S8": {"Vzz_1e21_V_per_m2": -1.35, "asymmetry": 0.0, "isotope": "33S", "quadrupole_coupling_size_MHz": 2.27, "highest_NQR_line_MHz": 1.13}, "S9": {"Vzz_1e21_V_per_m2": -1.53, "asymmetry": 0.2, "isotope": "33S", "quadrupole_coupling_size_MHz": 2.56, "highest_NQR_line_MHz": 1.29}, "S10": {"Vzz_1e21_V_per_m2": -1.82, "asymmetry": 0.56, "isotope": "33S", "quadrupole_coupling_size_MHz": 3.05, "highest_NQR_line_MHz": 1.6}, "S11": {"Vzz_1e21_V_per_m2": 1.39, "asymmetry": 0.73, "isotope": "33S", "quadrupole_coupling_size_MHz": 2.33, "highest_NQR_line_MHz": 1.26}, "S12": {"Vzz_1e21_V_per_m2": -1.48, "asymmetry": 0.51, "isotope": "33S", "quadrupole_coupling_size_MHz": 2.49, "highest_NQR_line_MHz": 1.3}, "S13": {"Vzz_1e21_V_per_m2": -1.64, "asymmetry": 0.36, "isotope": "33S", "quadrupole_coupling_size_MHz": 2.75, "highest_NQR_line_MHz": 1.4}, "S14": {"Vzz_1e21_V_per_m2": -1.44, "asymmetry": 0.27, "isotope": "33S", "quadrupole_coupling_size_MHz": 2.42, "highest_NQR_line_MHz": 1.23}, "S15": {"Vzz_1e21_V_per_m2": -1.3, "asymmetry": 1.0, "isotope": "33S", "quadrupole_coupling_size_MHz": 2.18, "highest_NQR_line_MHz": 1.26}, "S16": {"Vzz_1e21_V_per_m2": 1.35, "asymmetry": 0.5, "isotope": "33S", "quadrupole_coupling_size_MHz": 2.26, "highest_NQR_line_MHz": 1.18}}}, "structure": {"cell": {"a": 6.963, "c": 68.249}, "sites": [["Cu", "3a", 0, 0, 0], ["Ti", "3a", 0, 0, 0.0951], ["Ti", "3a", 0, 0, 0.3459], ["Ti", "3a", 0, 0, 0.592], ["Ti", "3a", 0, 0, 0.8436], ["Ti", "9b", 0.1661, 0.8339, 0.8024], ["Ti", "9b", 0.1676, 0.8324, 0.5515], ["Ti", "9b", 0.1672, 0.8328, 0.0534], ["Ti", "9b", 0.1697, 0.8303, 0.3009], ["S", "3a", 0, 0, 0.0329], ["S", "3a", 0, 0, 0.1556], ["S", "3a", 0, 0, 0.2817], ["S", "3a", 0, 0, 0.4065], ["S", "3a", 0, 0, 0.5318], ["S", "3a", 0, 0, 0.6548], ["S", "3a", 0, 0, 0.7823], ["S", "3a", 0, 0, 0.9051], ["S", "9b", 0.1627, 0.8373, 0.1151], ["S", "9b", 0.1621, 0.8379, 0.3655], ["S", "9b", 0.1633, 0.8367, 0.6145], ["S", "9b", 0.1631, 0.8369, 0.8647], ["S", "9b", 0.1708, 0.8292, 0.2391], ["S", "9b", 0.1704, 0.8296, 0.4894], ["S", "9b", 0.1703, 0.8297, 0.7397], ["S", "9b", 0.1746, 0.8254, 0.9892]], "relaxed_in": "r²SCAN", "starting_structure": "a calculated one from the Materials Project"}, "ground_state": {"method": "r²SCAN", "program": "dft", "energy_above_hull_meV_per_atom": 8, "magnetic_order": "none"}, "notes_on_the_results": {"notes": ["At Cu, a coarser mesh of k-points changes the gradient by 5%.", "By Löwdin's projections, Cu's d orbitals hold 9.70 electrons, and dxy + dx²−y² − (dxz + dyz)/2 − dz² is 0.00, with z along the axis of Vzz. These counts move charge from anions to cations, so they compare only between sites with like neighbours, and to about 0.03 electron. A positive imbalance makes Vzz more positive, but uneven p orbitals, which aren't counted, often outweigh it.", "At Ti1, Ti2, Ti3, Ti4, Ti5, Ti6, Ti7, Ti8, S1, S2, S3, S4, S5, S6, S7, S8, S9, S10, S11, S12, S13, S14, S15 and S16, a coarser mesh of k-points may change the gradient by up to a quarter, or by 0.04 × 10²¹ V/m² where it is small.", "Where the asymmetry is near 1, Vzz's sign and axis say little."]}, "run_times": {"this_property": ["r²SCAN single point with electric field gradients, 2 runs (49 atoms): 65 s (100 k-points) and 2.0 min (128 k-points) on 16 vCPUs (Intel Xeon).", "r²SCAN single point (49 atoms, 98 k-points): 50 s on 16 vCPUs (AMD EPYC).", "Together these used 62 vCPU-minutes."]}}